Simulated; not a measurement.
{"material": "amorphous In₇₄Ga₂₆ oxide", "nominal_atomic_percent": {"Ga": 10.4, "In": 29.6, "O": 60.0}, "how_its_cells_were_made": "The learned potential PET-MAD-S 1.6 cooled 6 melts of about 100 atoms (starting temperature 3300 to 4000 K) at 73 to 240 K/ps, with its pressure corrected to DFT's, to 45% of their starting temperature, and then to 300 K in a few ps. VASP, in r²SCAN+rVV10 without spin, then relaxed each glass's atoms and volume at 0 K. Springs kept the hot anions from pairing. So fast a quench leaves more disorder than a real glass has, and the composition may really crystallise or unmix.", "cell": "Number 2 of 6. One cell's values scatter about the glass's.", "atoms_in_the_cell": {"Ga": 11, "In": 29, "O": 60}, "structure": {"method": "A learned potential's quench, last relaxed in r²SCAN+rVV10 by our DFT code.", "cubic_cell_side_angstrom": 11.027, "positions_angstrom": {"Ga": [[3.17, 5.81, 9.97], [5.16, 1.86, 3.68], [1.35, 6.14, 4.82], [10.1, 8.33, 10.47], [5.6, 7.54, 4.28], [5.46, 8.22, 10.39], [4.73, 10.53, 5.39], [2.23, 8.6, 10.52], [8.54, 2.16, 3.67], [2.3, 0.24, 2.97], [7.29, 1.24, 6.43]], "In": [[10.89, 2.34, 1.89], [7.09, 4.92, 6.84], [10.85, 9.34, 2.33], [6.44, 5.36, 10.26], [3.37, 1.58, 0.53], [0.96, 6.69, 7.67], [6.23, 0.04, 9.55], [9.57, 9.3, 7.54], [8.3, 10.92, 1.24], [9.33, 5.6, 9.09], [6.78, 4.97, 3.41], [3.41, 6.89, 2.14], [1.65, 9.57, 5.42], [10.45, 0.84, 5.56], [0.16, 0.23, 10.2], [8.23, 6.96, 1.47], [8.01, 9.81, 4.54], [8.49, 2.46, 9.11], [4.5, 2.92, 8.6], [9.2, 6.9, 4.58], [0.94, 3.37, 9.56], [2.2, 2.52, 5.53], [9.97, 3.93, 5.79], [6.85, 2.83, 0.88], [0.37, 5.79, 1.32], [2.84, 0.23, 8.32], [6.49, 7.95, 7.23], [5.0, 10.09, 1.98], [4.26, 4.83, 5.41]], "O": [[6.76, 2.88, 3.55], [3.11, 10.69, 1.3], [1.49, 0.7, 4.69], [9.12, 8.93, 1.12], [9.62, 9.92, 9.59], [4.38, 0.94, 9.61], [5.48, 3.49, 10.37], [8.21, 4.16, 10.24], [0.68, 8.39, 0.51], [6.09, 9.86, 0.23], [2.49, 5.76, 0.68], [4.11, 0.17, 3.75], [1.91, 1.9, 2.16], [5.15, 1.74, 1.73], [8.38, 10.76, 6.51], [8.81, 4.03, 7.6], [2.18, 7.21, 9.26], [10.61, 0.23, 1.2], [0.22, 3.86, 0.51], [0.18, 10.27, 6.72], [10.2, 3.12, 3.74], [1.57, 6.43, 3.07], [2.89, 4.18, 9.21], [2.24, 4.77, 5.7], [3.38, 10.12, 6.54], [3.17, 1.95, 7.29], [7.63, 1.13, 10.65], [4.83, 6.5, 9.6], [0.21, 4.98, 8.51], [10.27, 7.59, 8.55], [5.61, 6.52, 5.93], [5.34, 3.93, 6.96], [5.87, 0.96, 5.35], [5.97, 9.14, 5.36], [1.62, 9.52, 3.32], [7.26, 7.2, 3.46], [4.79, 5.79, 3.56], [1.81, 7.55, 5.96], [8.55, 2.26, 5.61], [9.3, 0.4, 3.86], [8.62, 2.04, 1.79], [6.96, 10.44, 2.82], [5.79, 9.16, 8.72], [9.87, 8.82, 4.11], [1.69, 9.97, 9.41], [4.44, 8.38, 3.14], [9.79, 6.54, 10.95], [1.86, 1.57, 10.1], [6.91, 7.27, 11.0], [8.12, 5.07, 5.03], [0.31, 2.53, 6.41], [9.79, 6.21, 2.63], [6.97, 4.93, 1.4], [10.74, 5.9, 5.67], [3.92, 3.0, 4.41], [3.82, 8.25, 0.37], [7.37, 6.31, 8.37], [8.36, 8.08, 6.24], [6.79, 1.61, 8.14], [10.42, 1.89, 9.22]]}}, "density": {"method": "The volume that VASP's r²SCAN+rVV10 gave after the learned potential's quench.", "known_error": "It was 4% from the measured density (root mean square) in 45 oxide glasses and dense films.", "g_per_cm3": 6.26}, "thermal_conductivity": {"method": "Calculated by the harmonic theory of Allen and Feldman, in r²SCAN+rVV10 without spin, by our plane-wave PAW DFT code. That relaxed the cell's atoms again at its volume, to 0.003 eV/Å, and found its force constants by perturbation theory, at 500 eV and Γ. They were interpolated to 4×4×4 wavevectors, with the long-ranged forces of the Born charges. A mode's diffusivity sums its couplings to the others by the heat flux, and we gave that sum's delta function a Gaussian's standard deviation of 1 meV, which is four spacings of the lower half of the modes. The modes have Bose–Einstein statistics, and the structure is frozen at every temperature. Anharmonicity, the long free paths of sound waves, any electrons' heat and a film's interfaces are left out.", "known_error": "It usually reads low, and it failed its check on films. For about 55 bulk oxide glasses at room temperature, it gave a median 0.8 of the measured value, and 0.65 to 1.1 for eight in ten. About a quarter of those were measured as diffusivities, which we multiplied by our own heat capacities. For 19 oxide and nitride films the median was 0.8 too, but that range was 0.5 to 1.6, and it predicted the changes between one laboratory's films no better than assuming none. In–Zn and In–Ga–Zn oxides read 0.45 to 0.75, and no oxide of Hf or Zr could be checked. Other temperatures are nearly unchecked, and the cold values can be much lower still, as Si₃N₄'s was at 100 K.", "at_300_k_w_per_m_k": 0.732, "along_x_y_and_z_at_300_k_w_per_m_k": [0.736, 0.77, 0.689], "by_temperature_w_per_m_k": {"100 K": 0.416, "150 K": 0.541, "200 K": 0.628, "250 K": 0.689, "300 K": 0.732, "400 K": 0.783, "500 K": 0.811, "600 K": 0.828}}, "dielectric_response": {"method": "Perturbation theory in r²SCAN+rVV10 by our DFT code, on a shifted 2×2×2 mesh, with the ions' part from the harmonic modes at Γ. One soft mode can dominate that part in a cell.", "known_error": "These weren't themselves checked against measurements. In 356 oxide cells both constants were a median 2% above those of a method in VASP, whose static constant erred by about 25% against measured oxides. That one was 1.6 to 1.8 times too high for five of nine films with much La or Zr, and only 0.4 to 0.6 of the four highest measured constants, those of Nb₂O₅, SrTa₂O₆, LaLuO₃ and a bismuth borate.", "electronic_dielectric_constant": 4.18, "static_dielectric_constant": 13.4, "mean_born_charges_e": {"Ga": 2.9, "In": 3.21, "O": -2.08}}, "notes_on_the_results": {"remarks": ["2 of the 6 melts showed Bragg peaks at first, and ended amorphous only when cooled again, faster."]}, "run_times": ["r²SCAN+rVV10 relaxation, perturbation theory with a field and Allen–Feldman sums in our DFT code (100 atoms): 754 s on 16 vCPUs (AMD EPYC)."]}